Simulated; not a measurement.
{"formula": "Sc2Nb4In3C3", "space_group": "C2/c", "property": "Bader charges", "method": {"name": "r²SCAN, with Bader's analysis of the density", "program": "our DFT code", "known_error": "In our tests on over 100 crystals, our DFT code's and VASP's mean charges of an element differed by 0.01 e in the median, and by about 0.3 e at most, in perchlorates, where our DFT code's match a calculation with all the electrons."}, "notes": ["A Bader charge is not an oxidation state: in a salt it's usually smaller, and in an alloy it also counts how the atoms share the space.", "Our own script averages the atoms' charges, and gives any maximum of the density on a bond between two like atoms of a non-metal or metalloid to those atoms.", "Electrons between the atoms, as in an electride, count as an atom's unless the density has a maximum there."], "values": {"mean_charges_e": {"Sc": 1.57, "Nb": 1.24, "In": -0.73, "C": -1.97}, "mean_basin_volumes_Å3": {"Sc": 10.6, "Nb": 15.0, "In": 26.0, "C": 13.1}}, "structure": {"cell": {"a": 9.745, "b": 5.628, "c": 14.828, "beta": 102.77}, "sites": [["Sc", "8f", 0.0488, 0.0795, 0.9102], ["Nb", "8f", 0.1093, 0.4083, 0.0775], ["Nb", "8f", 0.228, 0.421, 0.4226], ["In", "4e", 0, 0.559, 0.25], ["In", "8f", 0.1798, 0.0964, 0.252], ["C", "4c", 0.25, 0.25, 0], ["C", "8f", 0.0857, 0.2568, 0.5]], "relaxed_in": "r²SCAN", "starting_structure": "a calculated one from the Open Quantum Materials Database"}, "ground_state": {"method": "r²SCAN", "program": "our DFT code", "energy_above_hull_meV_per_atom": 0, "magnetic_order": "none"}, "run_times": {"this_property": ["Our DFT code, r²SCAN single point with Bader charges (24 atoms, 243 k-points): 22 s on 16 vCPUs (AMD EPYC)."]}}